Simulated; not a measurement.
{"material": "amorphous Be₀.₇Hf₀.₃O₁.₃ on InGaAs₂", "family": "amorphous insulators on silicon, germanium and other cubic channels", "design": {"channel": "InGaAs2", "host": "Be", "guest": "Hf", "share": 0.3, "nitrogen": 0}, "what": "one periodic stack of amorphous Be₀.₇Hf₀.₃O₁.₃ and InGaAs₂(001), with two interfaces", "formula": "Be53Ga24Hf23In24As40O111", "method": "A stack is periodic, with two abrupt interfaces on InGaAs₂(001), and has no native oxide, interlayer, hydrogen or fixed charge. Both of the channel's faces end in Ga and In. The insulator has just enough extra anions to take the electrons of the faces' cut bonds. The channel is an unstrained, ordered cell of eight atoms, and not a random alloy. The insulator was melted and quenched between the faces by the learned potential PET-MAD, with every mass set to 25 u, under restraints that keep the channel whole, its back bonds free of anions, the anions apart and the film unpolarised. Then r²SCAN relaxed it for up to about eight steps at one k-point, with the channel's inner planes held, and lined up the two sides by the potentials at their atoms. The insulator's edges are medians over 6 cells of the glass alone, which PET-MAD quenched and r²SCAN relaxed. They are from PBE0 with 1/ε∞ of exact exchange, in one snapshot of PET-MAD's zero-point and 300 K vibrations. The channel's edges are HSE06's at r²SCAN's lattice, with the valence edge raised as spin–orbit coupling raises r²SCAN's. The code is our DFT code, but for the channel's lattice and spin–orbit shift and the glass's ε∞, which are VASP's.", "check_against_measurements": {"summary": "This method failed its check, against internal photoemission from one group on 12 channels and photoemission from seven groups on silicon. Between channels, a change in the insulator's conduction edge over the channel's valence edge was 0.68 eV off (root mean square), where 0.5 was allowed and predicting no change gives 0.70. A change of insulator was 0.69 eV off for electrons, against 0.64, and 0.87 for holes, against 0.92. Without silica, both were about twice as far off as predicting no change. Against internal photoemission, the conduction edges of insulators other than silica lay 0.5 eV too low on silicon, on average, and 0.5 eV too high on germanium. Barriers for holes were 0.7 eV too high on average, and Al₂O₃'s and HfO₂'s on silicon 0.9 to 2.3 eV too high. Nine of the alloy channels weren't compared, SiGe among them. The channel's gap, which the barrier for electrons subtracts, is unchecked, as are the density, the permittivity and the bonds.", "properties": {}}, "caveats": ["The potential feels no long-range field, and it sets where the ions near the interface end up, and so the interface's dipole. Melting eight pairs again in r²SCAN moved their mean barriers by up to 0.7 eV, and the standard errors leave that out.", "A stack has a gap if r²SCAN gives it over 0.3 eV at its one k-point. The others are averaged in, and the mean is unsound if they are the majority.", "By our own rule, a cell is partly crystallised if its cations' strongest Bragg peak is over half a perfect crystal's. Glassy ones have 0.15 to 0.4 of it, and some lie between.", "The hybrid's gaps of these glasses can miss those of real films by about 2 eV either way. Silica's is 9.9 eV against a measured 8.9 (Afanas'ev and Stesmans, 2000)."], "this_stack": {"electron_barrier_ev": 3.736, "hole_barrier_ev": 2.854, "r2scan_gap_at_one_k_point_ev": 1.526}, "mean_of_all_stacks": {"electron_barrier_ev": 3.339, "hole_barrier_ev": 3.252, "percent_with_a_gap": 100.0}, "partly_crystallised": false, "strongest_bragg_peak_of_the_cations": 0.15, "mean_atom_of_the_channel_faces": {"bonds_to_insulator_anions": 2.188, "bonds_to_insulator_cations": 0.125, "bonds_along_the_face": 0.0, "share_with_under_four_bonds": 0.062}, "largest_force_left_ev_angstrom": 0.368, "quench_ps": 14.7, "structure_from_learned_potential": {"lattice_angstrom": [[11.782, 0.0, 0.0], [0.0, 11.782, 0.0], [0.0, 0.0, 31.016]], "sites_fractional": [["Ga", 0.0047, 0.018, 0.4734], ["In", 0.2413, 0.2316, 0.4758], ["Ga", 0.9793, 0.4842, 0.4704], ["In", 0.2392, 0.7595, 0.4694], ["Ga", 0.4826, 0.9655, 0.4733], ["In", 0.774, 0.2569, 0.4867], ["Ga", 0.4948, 0.5113, 0.4736], ["In", 0.7864, 0.7778, 0.4752], ["As", 0.1183, 0.3721, 0.4273], ["As", 0.3915, 0.1221, 0.4306], ["As", 0.1135, 0.8878, 0.4223], ["As", 0.3784, 0.6271, 0.4265], ["As", 0.6161, 0.3704, 0.436], ["As", 0.8756, 0.1307, 0.4273], ["As", 0.6181, 0.8632, 0.4278], ["As", 0.8883, 0.6297, 0.4234], ["Ga", 0.9991, 0.2487, 0.3799], ["In", 0.2558, 0.006, 0.3788], ["Ga", 0.0033, 0.7536, 0.3779], ["In", 0.2472, 0.4977, 0.3789], ["Ga", 0.5022, 0.2535, 0.3824], ["In", 0.7464, 0.999, 0.38], ["Ga", 0.5007, 0.7469, 0.3789], ["In", 0.7465, 0.4977, 0.382], ["As", 0.1151, 0.125, 0.3324], ["As", 0.385, 0.375, 0.3324], ["As", 0.1151, 0.625, 0.3324], ["As", 0.385, 0.875, 0.3324], ["As", 0.6151, 0.125, 0.3324], ["As", 0.885, 0.375, 0.3324], ["As", 0.6151, 0.625, 0.3324], ["As", 0.885, 0.875, 0.3324], ["Ga", 0.0, 0.0, 0.2849], ["In", 0.25, 0.25, 0.2849], ["Ga", 0.0, 0.5, 0.2849], ["In", 0.25, 0.75, 0.2849], ["Ga", 0.5, 0.0, 0.2849], ["In", 0.75, 0.25, 0.2849], ["Ga", 0.5, 0.5, 0.2849], ["In", 0.75, 0.75, 0.2849], ["As", 0.1151, 0.375, 0.2374], ["As", 0.385, 0.125, 0.2374], ["As", 0.1151, 0.875, 0.2374], ["As", 0.385, 0.625, 0.2374], ["As", 0.6151, 0.375, 0.2374], ["As", 0.885, 0.125, 0.2374], ["As", 0.6151, 0.875, 0.2374], ["As", 0.885, 0.625, 0.2374], ["Ga", 0.0, 0.25, 0.1899], ["In", 0.25, 0.0, 0.1899], ["Ga", 0.0, 0.75, 0.1899], ["In", 0.25, 0.5, 0.1899], ["Ga", 0.5, 0.25, 0.1899], ["In", 0.75, 0.0, 0.1899], ["Ga", 0.5, 0.75, 0.1899], ["In", 0.75, 0.5, 0.1899], ["As", 0.1151, 0.125, 0.1424], ["As", 0.385, 0.375, 0.1424], ["As", 0.1151, 0.625, 0.1424], ["As", 0.385, 0.875, 0.1424], ["As", 0.6151, 0.125, 0.1424], ["As", 0.885, 0.375, 0.1424], ["As", 0.6151, 0.625, 0.1424], ["As", 0.885, 0.875, 0.1424], ["Ga", 0.0014, 0.0038, 0.0956], ["In", 0.2607, 0.2444, 0.0913], ["Ga", 0.006, 0.4915, 0.095], ["In", 0.2488, 0.7519, 0.0955], ["Ga", 0.5051, 0.0008, 0.0923], ["In", 0.7519, 0.2489, 0.0928], ["Ga", 0.4941, 0.5031, 0.0979], ["In", 0.7538, 0.7491, 0.0953], ["As", 0.1318, 0.3823, 0.0436], ["As", 0.3977, 0.1208, 0.0387], ["As", 0.1163, 0.8804, 0.0491], ["As", 0.3838, 0.6257, 0.049], ["As", 0.6068, 0.3824, 0.0531], ["As", 0.896, 0.1244, 0.0434], ["As", 0.6358, 0.8836, 0.045], ["As", 0.8903, 0.6183, 0.0495], ["Ga", 0.0418, 0.2303, 0.9992], ["In", 0.2524, 0.989, 0.9942], ["Ga", 0.0044, 0.7453, 0.0051], ["In", 0.236, 0.5413, 0.9934], ["Ga", 0.5148, 0.2672, 0.9961], ["In", 0.8092, 0.9623, 0.9935], ["Ga", 0.511, 0.7494, 0.0084], ["In", 0.7201, 0.5268, 0.0084], ["O", 0.3866, 0.5934, 0.7741], ["Be", 0.3852, 0.5305, 0.8175], ["Hf", 0.1421, 0.284, 0.896], ["Be", 0.744, 0.4252, 0.6039], ["Be", 0.148, 0.5264, 0.529], ["O", 0.6079, 0.7377, 0.644], ["O", 0.1676, 0.242, 0.8307], ["Be", 0.2325, 0.5651, 0.6723], ["Hf", 0.8936, 0.8342, 0.8269], ["Hf", 0.2444, 0.3712, 0.5951], ["O", 0.1165, 0.0851, 0.5892], ["Be", 0.3327, 0.6003, 0.9015], ["Be", 0.3581, 0.9462, 0.6531], ["Be", 0.1193, 0.1963, 0.6336], ["O", 0.7827, 0.4294, 0.958], ["Hf", 0.0201, 0.7458, 0.5355], ["Be", 0.2583, 0.3884, 0.7238], ["O", 0.0786, 0.3034, 0.6053], ["Hf", 0.5062, 0.0658, 0.8711], ["O", 0.7671, 0.3202, 0.6331], ["O", 0.3857, 0.8071, 0.8396], ["Hf", 0.0777, 0.0882, 0.8358], ["Be", 0.9554, 0.7907, 0.6195], ["O", 0.0327, 0.4016, 0.7889], ["O", 0.2409, 0.5201, 0.7192], ["Be", 0.0941, 0.7771, 0.7581], ["Be", 0.9165, 0.0874, 0.6644], ["Be", 0.3751, 0.5821, 0.5614], ["Be", 0.1035, 0.0402, 0.9289], ["O", 0.0656, 0.4273, 0.8755], ["O", 0.1633, 0.8449, 0.5304], ["O", 0.5709, 0.8857, 0.8793], ["O", 0.7886, 0.2791, 0.9017], ["Be", 0.3572, 0.3868, 0.9266], ["Hf", 0.2292, 0.7416, 0.8393], ["O", 0.0327, 0.1844, 0.675], ["O", 0.2676, 0.8811, 0.6238], ["Be", 0.9042, 0.65, 0.762], ["Hf", 0.9202, 0.432, 0.9165], ["O", 0.9148, 0.0834, 0.6121], ["O", 0.6662, 0.4085, 0.8336], ["Be", 0.072, 0.107, 0.718], ["Hf", 0.6749, 0.8196, 0.5912], ["Be", 0.627, 0.1006, 0.8046], ["O", 0.5466, 0.1764, 0.6989], ["O", 0.8135, 0.7752, 0.6275], ["Be", 0.5577, 0.4345, 0.7199], ["O", 0.2607, 0.2047, 0.6247], ["O", 0.5469, 0.1108, 0.928], ["Be", 0.2486, 0.1305, 0.5805], ["Be", 0.9987, 0.0092, 0.5841], ["Be", 0.1771, 0.7748, 0.9417], ["O", 0.6258, 0.4546, 0.5912], ["Be", 0.7848, 0.6086, 0.5524], ["O", 0.4932, 0.8664, 0.5916], ["O", 0.8561, 0.2718, 0.7241], ["O", 0.5071, 0.775, 0.7518], ["O", 0.9681, 0.5703, 0.7323], ["O", 0.1802, 0.9444, 0.8461], ["O", 0.5532, 0.0133, 0.5224], ["O", 0.812, 0.8772, 0.8871], ["Hf", 0.3459, 0.2659, 0.8208], ["Be", 0.112, 0.2905, 0.7855], ["O", 0.6796, 0.9979, 0.593], ["Be", 0.9906, 0.4293, 0.834], ["Hf", 0.7172, 0.5719, 0.8336], ["Be", 0.5203, 0.4432, 0.6235], ["Hf", 0.8443, 0.1108, 0.8815], ["Be", 0.425, 0.8594, 0.7296], ["O", 0.2221, 0.2493, 0.544], ["O", 0.8467, 0.4199, 0.4939], ["Be", 0.5114, 0.2214, 0.7431], ["O", 0.7536, 0.8958, 0.5307], ["Be", 0.275, 0.0266, 0.8711], ["Be", 0.7103, 0.5958, 0.732], ["O", 0.1228, 0.6348, 0.5015], ["O", 0.4164, 0.8353, 0.9733], ["O", 0.3117, 0.3119, 0.8876], ["O", 0.3431, 0.0489, 0.5616], ["O", 0.3461, 0.7128, 0.5703], ["O", 0.4373, 0.4085, 0.8188], ["Hf", 0.5095, 0.0475, 0.5874], ["Be", 0.7334, 0.3145, 0.9458], ["Be", 0.9023, 0.5692, 0.6893], ["Be", 0.5727, 0.562, 0.5698], ["O", 0.6666, 0.6634, 0.5601], ["Hf", 0.5468, 0.8226, 0.8108], ["O", 0.0385, 0.4475, 0.5288], ["Be", 0.0875, 0.8986, 0.8852], ["O", 0.5756, 0.6494, 0.8149], ["Be", 0.0236, 0.4574, 0.7441], ["O", 0.3718, 0.8703, 0.4948], ["Be", 0.9755, 0.2831, 0.7], ["O", 0.8406, 0.5028, 0.5779], ["Be", 0.0423, 0.902, 0.6953], ["O", 0.819, 0.2302, 0.8245], ["Hf", 0.0395, 0.2048, 0.5504], ["O", 0.865, 0.4468, 0.8528], ["O", 0.0507, 0.7882, 0.8608], ["O", 0.3013, 0.5868, 0.8508], ["Hf", 0.4326, 0.2333, 0.6534], ["O", 0.2885, 0.5016, 0.9321], ["O", 0.053, 0.8205, 0.6556], ["O", 0.0008, 0.0043, 0.8942], ["O", 0.5575, 0.3866, 0.6721], ["O", 0.7196, 0.8529, 0.815], ["Hf", 0.8326, 0.717, 0.9142], ["Be", 0.774, 0.3376, 0.8503], ["O", 0.0285, 0.3206, 0.9485], ["O", 0.9489, 0.0506, 0.5336], ["Be", 0.0639, 0.4411, 0.6593], ["O", 0.6918, 0.6263, 0.9001], ["O", 0.992, 0.2038, 0.8726], ["Be", 0.5631, 0.3468, 0.8099], ["O", 0.3693, 0.9805, 0.9019], ["O", 0.0404, 0.167, 0.7707], ["O", 0.8876, 0.8103, 0.9702], ["Hf", 0.7676, 0.1679, 0.5984], ["O", 0.3492, 0.0917, 0.8352], ["Hf", 0.4257, 0.7328, 0.6318], ["O", 0.3507, 0.9445, 0.7564], ["O", 0.9169, 0.0178, 0.8176], ["Be", 0.2319, 0.9695, 0.7379], ["O", 0.6139, 0.6522, 0.9773], ["O", 0.5782, 0.1909, 0.6097], ["O", 0.2638, 0.733, 0.9074], ["O", 0.3282, 0.2972, 0.6983], ["O", 0.8547, 0.6789, 0.8507], ["Hf", 0.424, 0.8203, 0.9092], ["O", 0.2358, 0.3126, 0.7652], ["Be", 0.9397, 0.562, 0.6059], ["O", 0.7244, 0.1418, 0.5339], ["O", 0.4643, 0.6481, 0.9113], ["O", 0.4639, 0.5735, 0.6093], ["O", 0.1346, 0.8794, 0.7316], ["O", 0.2621, 0.5013, 0.5514], ["Hf", 0.6988, 0.2523, 0.6907], ["O", 0.1495, 0.9046, 0.9367], ["O", 0.5287, 0.0001, 0.8027], ["O", 0.206, 0.0927, 0.7235], ["O", 0.777, 0.1214, 0.6665], ["O", 0.7753, 0.0672, 0.94], ["Be", 0.7001, 0.9182, 0.8624], ["O", 0.0558, 0.3829, 0.7047], ["O", 0.3995, 0.1708, 0.7633], ["O", 0.9633, 0.7664, 0.7724], ["O", 0.4829, 0.5475, 0.5292], ["O", 0.7798, 0.6203, 0.6902], ["O", 0.7823, 0.609, 0.774], ["Hf", 0.3099, 0.8762, 0.5572], ["O", 0.663, 0.2384, 0.9753], ["O", 0.4306, 0.3537, 0.9631], ["Hf", 0.8558, 0.1511, 0.7726], ["Be", 0.583, 0.6287, 0.9288], ["O", 0.2636, 0.6858, 0.6583], ["O", 0.9721, 0.0107, 0.7031], ["O", 0.4096, 0.3634, 0.6106], ["O", 0.537, 0.2116, 0.8295], ["O", 0.5738, 0.3356, 0.7545], ["O", 0.8832, 0.2797, 0.555], ["Be", 0.1841, 0.7906, 0.6473], ["O", 0.9335, 0.5919, 0.9318], ["O", 0.0931, 0.1453, 0.4896], ["O", 0.9566, 0.5133, 0.6502], ["Be", 0.2695, 0.6071, 0.755], ["O", 0.4184, 0.0574, 0.6431], ["Be", 0.903, 0.4121, 0.5419], ["O", 0.0019, 0.6714, 0.5929], ["Be", 0.8868, 0.9291, 0.5362], ["Be", 0.6599, 0.1308, 0.9472], ["Be", 0.4054, 0.0424, 0.7852], ["O", 0.9424, 0.8675, 0.4932], ["Be", 0.2869, 0.2013, 0.7337], ["O", 0.8646, 0.6726, 0.5227], ["Be", 0.7316, 0.7066, 0.6585], ["O", 0.414, 0.8542, 0.681], ["O", 0.6907, 0.0565, 0.8535], ["Be", 0.5085, 0.6357, 0.7625], ["O", 0.1854, 0.6963, 0.7781], ["O", 0.1328, 0.6906, 0.9762], ["Be", 0.6838, 0.0144, 0.534], ["O", 0.1839, 0.1097, 0.8948], ["O", 0.9624, 0.8787, 0.5779], ["O", 0.6952, 0.1226, 0.7623], ["O", 0.5861, 0.5585, 0.7324], ["O", 0.1187, 0.1098, 0.9733], ["O", 0.1829, 0.4755, 0.6413]]}, "structure_after_r2scan": {"lattice_angstrom": [[11.782, 0.0, 0.0], [0.0, 11.782, 0.0], [0.0, 0.0, 31.016]], "sites_fractional": [["Ga", 0.9976, 0.0169, 0.476], ["In", 0.2341, 0.2307, 0.4793], ["Ga", 0.9762, 0.5, 0.4662], ["In", 0.2433, 0.7656, 0.4652], ["Ga", 0.4752, 0.9696, 0.4737], ["In", 0.7758, 0.2534, 0.489], ["Ga", 0.4921, 0.5062, 0.4745], ["In", 0.776, 0.7766, 0.4748], ["As", 0.114, 0.3716, 0.429], ["As", 0.3868, 0.1271, 0.432], ["As", 0.1075, 0.8897, 0.4223], ["As", 0.3782, 0.6237, 0.4267], ["As", 0.6166, 0.3678, 0.4379], ["As", 0.8743, 0.1305, 0.4281], ["As", 0.6109, 0.8656, 0.4283], ["As", 0.8788, 0.6361, 0.4203], ["Ga", 0.9985, 0.2476, 0.3807], ["In", 0.2553, 0.0065, 0.3795], ["Ga", 0.0023, 0.7535, 0.3771], ["In", 0.244, 0.4936, 0.3796], ["Ga", 0.5016, 0.2531, 0.3826], ["In", 0.7452, 0.9982, 0.3809], ["Ga", 0.4996, 0.7471, 0.3787], ["In", 0.7428, 0.4943, 0.3818], ["As", 0.1151, 0.125, 0.3324], ["As", 0.385, 0.375, 0.3324], ["As", 0.1151, 0.625, 0.3324], ["As", 0.385, 0.875, 0.3324], ["As", 0.6151, 0.125, 0.3324], ["As", 0.885, 0.375, 0.3324], ["As", 0.6151, 0.625, 0.3324], ["As", 0.885, 0.875, 0.3324], ["Ga", 0.0, 0.0, 0.2849], ["In", 0.25, 0.25, 0.2849], ["Ga", 0.0, 0.5, 0.2849], ["In", 0.25, 0.75, 0.2849], ["Ga", 0.5, 0.0, 0.2849], ["In", 0.75, 0.25, 0.2849], ["Ga", 0.5, 0.5, 0.2849], ["In", 0.75, 0.75, 0.2849], ["As", 0.1151, 0.375, 0.2374], ["As", 0.385, 0.125, 0.2374], ["As", 0.1151, 0.875, 0.2374], ["As", 0.385, 0.625, 0.2374], ["As", 0.6151, 0.375, 0.2374], ["As", 0.885, 0.125, 0.2374], ["As", 0.6151, 0.875, 0.2374], ["As", 0.885, 0.625, 0.2374], ["Ga", 0.0, 0.25, 0.1899], ["In", 0.25, 0.0, 0.1899], ["Ga", 0.0, 0.75, 0.1899], ["In", 0.25, 0.5, 0.1899], ["Ga", 0.5, 0.25, 0.1899], ["In", 0.75, 0.0, 0.1899], ["Ga", 0.5, 0.75, 0.1899], ["In", 0.75, 0.5, 0.1899], ["As", 0.1151, 0.125, 0.1424], ["As", 0.385, 0.375, 0.1424], ["As", 0.1151, 0.625, 0.1424], ["As", 0.385, 0.875, 0.1424], ["As", 0.6151, 0.125, 0.1424], ["As", 0.885, 0.375, 0.1424], ["As", 0.6151, 0.625, 0.1424], ["As", 0.885, 0.875, 0.1424], ["Ga", 0.0001, 0.0039, 0.0954], ["In", 0.2579, 0.2451, 0.0914], ["Ga", 0.0035, 0.4922, 0.0948], ["In", 0.247, 0.7532, 0.0951], ["Ga", 0.5037, 0.9996, 0.0927], ["In", 0.7497, 0.2499, 0.0922], ["Ga", 0.4937, 0.503, 0.0977], ["In", 0.7516, 0.7497, 0.0955], ["As", 0.1237, 0.3778, 0.0437], ["As", 0.3907, 0.1151, 0.0408], ["As", 0.1131, 0.8812, 0.0488], ["As", 0.378, 0.6212, 0.0493], ["As", 0.6042, 0.3827, 0.052], ["As", 0.8876, 0.1178, 0.0433], ["As", 0.6301, 0.8798, 0.0447], ["As", 0.8819, 0.6149, 0.0494], ["Ga", 0.0326, 0.2225, 0.0005], ["In", 0.2524, 0.9836, 0.9923], ["Ga", 0.9968, 0.7442, 0.0072], ["In", 0.2279, 0.5351, 0.9947], ["Ga", 0.5006, 0.262, 0.9994], ["In", 0.8026, 0.9523, 0.9931], ["Ga", 0.5033, 0.7451, 0.0085], ["In", 0.7125, 0.5299, 0.005], ["O", 0.3672, 0.589, 0.7763], ["Be", 0.3623, 0.5252, 0.8195], ["Hf", 0.1193, 0.2667, 0.8976], ["Be", 0.737, 0.4138, 0.6024], ["Be", 0.1308, 0.4932, 0.5328], ["O", 0.5981, 0.7279, 0.6437], ["O", 0.1443, 0.2274, 0.8318], ["Be", 0.2142, 0.5542, 0.6755], ["Hf", 0.8438, 0.8334, 0.817], ["Hf", 0.2357, 0.3613, 0.599], ["O", 0.1036, 0.0827, 0.5915], ["Be", 0.3259, 0.5936, 0.9036], ["Be", 0.3447, 0.9321, 0.6529], ["Be", 0.1051, 0.1809, 0.6371], ["O", 0.7604, 0.4175, 0.9574], ["Hf", 0.0071, 0.7308, 0.5341], ["Be", 0.2417, 0.3781, 0.7263], ["O", 0.0658, 0.2956, 0.6144], ["Hf", 0.4878, 0.0648, 0.8686], ["O", 0.7591, 0.3074, 0.6308], ["O", 0.354, 0.7987, 0.8421], ["Hf", 0.0593, 0.0712, 0.8373], ["Be", 0.947, 0.7789, 0.6182], ["O", 0.0093, 0.3835, 0.7884], ["O", 0.2194, 0.5101, 0.723], ["Be", 0.0779, 0.7663, 0.7596], ["Be", 0.9018, 0.0694, 0.6651], ["Be", 0.3635, 0.5685, 0.5617], ["Be", 0.0893, 0.0303, 0.9312], ["O", 0.0431, 0.4076, 0.8749], ["O", 0.1635, 0.8065, 0.5274], ["O", 0.5518, 0.8614, 0.8796], ["O", 0.768, 0.2655, 0.9023], ["Be", 0.3369, 0.3746, 0.929], ["Hf", 0.199, 0.7289, 0.846], ["O", 0.0121, 0.1667, 0.6771], ["O", 0.2549, 0.8665, 0.6232], ["Be", 0.8884, 0.6392, 0.7618], ["Hf", 0.8987, 0.4151, 0.9165], ["O", 0.9017, 0.0671, 0.6127], ["O", 0.641, 0.4022, 0.8374], ["Be", 0.0537, 0.089, 0.7188], ["Hf", 0.6653, 0.8089, 0.591], ["Be", 0.6419, 0.9995, 0.8001], ["O", 0.5353, 0.1662, 0.7032], ["O", 0.8038, 0.7632, 0.6263], ["Be", 0.5445, 0.4195, 0.7235], ["O", 0.2492, 0.1927, 0.6283], ["O", 0.5329, 0.0846, 0.9273], ["Be", 0.2371, 0.121, 0.5829], ["Be", 0.9896, 0.0035, 0.5835], ["Be", 0.1619, 0.7666, 0.9443], ["O", 0.6166, 0.4434, 0.5925], ["Be", 0.7723, 0.5982, 0.5512], ["O", 0.4803, 0.8568, 0.5917], ["O", 0.8315, 0.2612, 0.7237], ["O", 0.4871, 0.7607, 0.7521], ["O", 0.9517, 0.5569, 0.7327], ["O", 0.149, 0.9168, 0.8495], ["O", 0.5426, 0.0071, 0.5242], ["O", 0.7944, 0.8683, 0.8816], ["Hf", 0.3222, 0.256, 0.8237], ["Be", 0.0912, 0.2741, 0.7864], ["O", 0.6673, 0.9871, 0.5928], ["Be", 0.9684, 0.4118, 0.8337], ["Hf", 0.7038, 0.5636, 0.8354], ["Be", 0.5118, 0.4303, 0.6256], ["Hf", 0.824, 0.0938, 0.8819], ["Be", 0.41, 0.8471, 0.729], ["O", 0.2187, 0.2387, 0.5485], ["O", 0.8613, 0.4187, 0.4935], ["Be", 0.493, 0.2126, 0.7464], ["O", 0.7462, 0.8884, 0.5311], ["Be", 0.2551, 0.0079, 0.871], ["Be", 0.6937, 0.5858, 0.7315], ["O", 0.077, 0.5881, 0.5032], ["O", 0.4038, 0.8354, 0.976], ["O", 0.2853, 0.3018, 0.8905], ["O", 0.33, 0.0365, 0.5639], ["O", 0.3421, 0.7001, 0.5703], ["O", 0.4067, 0.4032, 0.8198], ["Hf", 0.4977, 0.0369, 0.589], ["Be", 0.7116, 0.3018, 0.9459], ["Be", 0.8891, 0.5536, 0.6887], ["Be", 0.5614, 0.55, 0.5713], ["O", 0.6536, 0.6517, 0.5603], ["Hf", 0.507, 0.8022, 0.8133], ["O", 0.0438, 0.3952, 0.5406], ["Be", 0.0609, 0.8857, 0.8924], ["O", 0.5594, 0.6391, 0.8164], ["Be", 0.0062, 0.442, 0.7434], ["O", 0.3651, 0.8728, 0.4948], ["Be", 0.9544, 0.2677, 0.7003], ["O", 0.8313, 0.4928, 0.5762], ["Be", 0.0296, 0.8835, 0.6952], ["O", 0.7881, 0.2184, 0.8251], ["Hf", 0.0323, 0.2111, 0.5527], ["O", 0.8436, 0.4354, 0.8524], ["O", 0.0247, 0.7619, 0.8808], ["O", 0.2829, 0.5799, 0.854], ["Hf", 0.4181, 0.2185, 0.6567], ["O", 0.2833, 0.496, 0.9342], ["O", 0.0425, 0.8038, 0.6552], ["O", 0.9805, 0.9936, 0.8997], ["O", 0.5507, 0.3753, 0.6746], ["O", 0.6824, 0.8591, 0.8077], ["Hf", 0.8643, 0.7148, 0.908], ["Be", 0.7478, 0.3257, 0.8516], ["O", 0.0081, 0.3078, 0.9495], ["O", 0.9409, 0.0447, 0.5344], ["Be", 0.0483, 0.4121, 0.6549], ["O", 0.6951, 0.6284, 0.8981], ["O", 0.969, 0.1873, 0.8716], ["Be", 0.5341, 0.3436, 0.8149], ["O", 0.3508, 0.973, 0.9025], ["O", 0.0206, 0.1484, 0.7713], ["O", 0.8875, 0.8059, 0.9677], ["Hf", 0.7587, 0.1532, 0.5977], ["O", 0.3198, 0.0718, 0.8329], ["Hf", 0.4154, 0.7187, 0.6321], ["O", 0.336, 0.9324, 0.7555], ["O", 0.8986, 0.005, 0.8197], ["Be", 0.2174, 0.9566, 0.7374], ["O", 0.604, 0.6522, 0.9757], ["O", 0.5685, 0.1782, 0.6143], ["O", 0.2527, 0.7231, 0.9123], ["O", 0.3165, 0.2891, 0.7012], ["O", 0.845, 0.6777, 0.8432], ["Hf", 0.4069, 0.8149, 0.9121], ["O", 0.213, 0.2978, 0.7657], ["Be", 0.9278, 0.5505, 0.6057], ["O", 0.7153, 0.1314, 0.5334], ["O", 0.4581, 0.645, 0.9104], ["O", 0.4539, 0.559, 0.6109], ["O", 0.1239, 0.8626, 0.731], ["O", 0.2509, 0.4898, 0.5537], ["Hf", 0.6843, 0.2411, 0.6863], ["O", 0.1367, 0.8976, 0.9404], ["O", 0.5061, 0.9837, 0.8042], ["O", 0.1892, 0.0804, 0.7241], ["O", 0.7634, 0.1072, 0.6659], ["O", 0.7573, 0.0531, 0.9406], ["Be", 0.6728, 0.9058, 0.8691], ["O", 0.0344, 0.3669, 0.7038], ["O", 0.3818, 0.1604, 0.7655], ["O", 0.9455, 0.7602, 0.7703], ["O", 0.4721, 0.534, 0.5304], ["O", 0.7654, 0.6058, 0.6894], ["O", 0.7638, 0.6049, 0.7734], ["Hf", 0.3032, 0.8625, 0.5573], ["O", 0.6411, 0.2244, 0.9747], ["O", 0.4023, 0.3333, 0.9667], ["Hf", 0.8386, 0.1451, 0.7739], ["Be", 0.5834, 0.6341, 0.9256], ["O", 0.2526, 0.6719, 0.6595], ["O", 0.9585, 0.9898, 0.7028], ["O", 0.4008, 0.3496, 0.6139], ["O", 0.4917, 0.2187, 0.8405], ["O", 0.5511, 0.3251, 0.76], ["O", 0.8678, 0.2707, 0.5544], ["Be", 0.1733, 0.7754, 0.6476], ["O", 0.9201, 0.5721, 0.9329], ["O", 0.0866, 0.1443, 0.4927], ["O", 0.9436, 0.4986, 0.6492], ["Be", 0.2477, 0.5986, 0.7587], ["O", 0.406, 0.044, 0.6448], ["Be", 0.9039, 0.4014, 0.5421], ["O", 0.9892, 0.6592, 0.5918], ["Be", 0.8809, 0.921, 0.5362], ["Be", 0.6401, 0.1139, 0.9484], ["Be", 0.3843, 0.031, 0.7858], ["O", 0.9361, 0.8607, 0.493], ["Be", 0.2689, 0.1906, 0.736], ["O", 0.8476, 0.6666, 0.5214], ["Be", 0.7215, 0.6942, 0.6576], ["O", 0.4014, 0.8412, 0.6806], ["O", 0.669, 0.036, 0.8542], ["Be", 0.4908, 0.623, 0.7627], ["O", 0.1624, 0.6852, 0.7835], ["O", 0.1218, 0.6821, 0.9789], ["Be", 0.6734, 0.0052, 0.5351], ["O", 0.1642, 0.0931, 0.8936], ["O", 0.9591, 0.8682, 0.5767], ["O", 0.7065, 0.0569, 0.7635], ["O", 0.5697, 0.5455, 0.7338], ["O", 0.1148, 0.1086, 0.9727], ["O", 0.1712, 0.464, 0.6441]]}, "definitions": "The barrier for holes is the channel's valence edge less the insulator's, and that for electrons is the insulator's conduction edge less the channel's. By our own rule, the glass's valence edge passes over one filled level for every 20 anions, which in oxides usually puts it 0.2 to 0.7 eV under the highest, and with nitrogen can put it further. Its conduction edge passes over up to as many empty levels that are spread over fewer than ten atoms.", "run_times": ["r²SCAN and HSE06 on the channel's crystal in our DFT code (8 atoms): 279 s on 16 vCPUs (AMD EPYC).", "melt, quench and vibrations of the glass with PET-MAD, 6 runs (124 atoms): 1,548 to 3,564 s each on 4 vCPUs (AMD EPYC, Intel Xeon).", "r²SCAN relaxation of the glass in our DFT code, 6 runs (124 atoms): 141 to 421 s each on 16 vCPUs (AMD EPYC, Intel Xeon).", "levels of the glass in our DFT code, once with HSE06 and twice with dielectric-dependent PBE0, 6 runs (124 atoms): 295 to 444 s each on 16 vCPUs (AMD EPYC).", "melt and quench of the insulator on the channel with PET-MAD, 10 runs (275 atoms): 703 to 1,201 s each on 16 vCPUs (AMD EPYC, Intel Xeon).", "r²SCAN relaxation of the stack in our DFT code, 10 runs (275 atoms): 259 to 824 s each on 16 vCPUs (AMD EPYC, Intel Xeon)."]}